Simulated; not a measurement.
{"formula": "La4As2O3S6", "space_group": "Iba2", "property": "surface energy and band edges", "of": {"face": "(1 1 0)", "termination": "S, with As at 0.17 Å and S at 1.28 Å beneath it as cut"}, "method": {"name": "r²SCAN on a slab, with HSE06 for the band edges that are marked so", "program": "dft", "known_error": "In our tests on ten faces, ionisation energies were on average 0.4 eV off in HSE06 and 0.8 in r²SCAN, and up to 1.1 and 1.7 too low (MgO), and seven faces' affinities 0.3 and 0.4 eV off on average, and up to 0.9 and 1.2; the surface energy is untested."}, "notes": ["The band edges are the crystal's own, and leave out the face's states in the gap.", "The cut isn't flat, but goes round some atoms.", "The cut breaks 6.0 La–S (3.05 to 3.15 Å) and 3.0 As–S (2.27 Å) bonds per nm², for the two new faces together.", "The slab is bare and stoichiometric. A learned potential (PET-OMat) chose its cut and starting positions, from which r²SCAN relaxed it, with its middle held. A reconstruction may have been missed.", "The remaining notes are on the crystal's structure and ground state.", "The gap in r²SCAN is typically 20 to 30% too narrow, by our tests."], "values": {"surface_energy_J_per_m2": 0.49, "ionisation_energy_eV": 5.65, "electron_affinity_eV": 3.51, "ionisation_energy_hse06_eV": 5.94, "electron_affinity_hse06_eV": 3.22, "gap_at_face_eV": 1.65, "empty_surface_states_below_conduction_bottom_eV": 0.5, "tensile_surface_stress_averaged_over_directions_N_per_m": 0.3, "outer_atoms_move_out_from_slab_middle_A": {"S": -0.28}}, "structure": {"cell": {"a": 12.142, "b": 19.193, "c": 5.887}, "sites": [["La", "8c", 0.101, 0.0745, 0.0004], ["La", "8c", 0.1082, 0.2212, 0.5], ["As", "8c", 0.1259, 0.3939, 0.1117], ["O", "4a", 0, 0, 0.2569], ["O", "8c", 0.0004, 0.1559, 0.7553], ["S", "8c", 0.1325, 0.2784, 0.0021], ["S", "8c", 0.1605, 0.3757, 0.48], ["S", "8c", 0.202, 0.0758, 0.4996]], "relaxed_in": "r²SCAN", "starting_structure": "a calculated one from the Materials Project", "slab": {"atoms": 90, "thickness_A": 30.8, "surface_cell": {"a": 5.89, "b": 11.73, "gamma": 75.5}}}, "ground_state": {"method": "r²SCAN", "program": "dft", "energy_above_hull_meV_per_atom": 0, "magnetic_order": "none"}, "notes_on_the_results": {"notes": ["Another cut of this face gives 0.49 J/m²."]}, "run_times": {"this_property": ["The learned potential PET-OMat, first guess at the structure, which DFT may not use (30 atoms): 8 s on 4 vCPUs (AMD EPYC).", "The learned potential PET-OMat, screening and relaxations of candidate slabs, 4 runs: from 95 s (at most 128 atoms, 1 face) to 7.8 min (at most 128 atoms, 14 faces) on 16 vCPUs, summing to 14 min.", "r²SCAN relaxation in a fixed cell, 10 runs (cell with vacuum): from 32 s (60 atoms, 3 k-points, 7 steps) to 1.9 min (90 atoms, 9 k-points, 6 steps) on 16 vCPUs (AMD EPYC), summing to 12 min.", "r²SCAN single point, 15 runs (cell with vacuum): from 13 s (60 atoms, 3 k-points) to 76 s (90 atoms, 8 k-points) on 16 vCPUs (AMD EPYC), summing to 10 min.", "r²SCAN single point, 3 runs (30 atoms): from 33 s (32 k-points) to 65 s (24 k-points) on 4 vCPUs, summing to 2.3 min.", "r²SCAN single point with band energies, 5 runs (90 atoms, 8 k-points, cell with vacuum): from 2.8 min (bands at 18 k-points) to 3.9 min (bands at 13 k-points) on 16 vCPUs (AMD EPYC), summing to 16 min.", "r²SCAN single point with band energies (30 atoms, 16 k-points, bands at 1 k-point): 27 s on 4 vCPUs (Intel Xeon).", "HSE06 single point with band energies (30 atoms, 16 k-points, bands at 1 k-point): 32 s on 32 vCPUs (AMD EPYC).", "HSE06 single point, 5 runs (60 atoms, cell with vacuum): from 94 s (3 k-points) to 4.0 min (9 k-points) on 16 vCPUs, summing to 14 min.", "Together these used 18 vCPU-hours.", "These runs were for 5 cuts of its faces together."]}}